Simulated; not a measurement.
{"formula": "Ba2Ir4Sn3Sb", "space_group": "P-4m2", "property": "relaxed structure and formation energy", "method": {"name": "r²SCAN", "program": "our DFT code", "known_error": "On alloys and other crystals with few anions or none in our tests, it missed measured formation enthalpies by 0.05 eV per atom and volumes by 1.5% on average. Its competing phases and elements may have used any of our builds. Put on one zero, their energies agreed within 0.13 meV per atom in nine of ten, but about one magnetic run in fifty ended in another state."}, "notes": ["A learned potential took the relaxation's first steps, and DFT finished it. No distortion of lower symmetry was looked for, except any that an order of spins or orbitals brings, so the crystal may be unstable against one.", "The values with spin–orbit coupling rest on a further run, with no atom moved. All the others leave it out. In our tests on six compounds, our DFT code and VASP differed by 0.01 eV per atom on average in the coupling's effect on the formation energy.", "The hull is built from a list of measured and predicted phases of these elements, in the same method. Most of those were relaxed by a learned potential and then loosely by DFT, which in a few left the potential's cell as it was.", "In our tests the cohesive energies of 22 transition metals missed by 0.4 eV per atom on average, and a compound carries its elements' errors in proportion.", "The states at the Fermi level are averaged over about 0.1 eV.", "A label such as Ir1 counts that element's sites, in the structure's order.", "The formation energy is relative to bcc Ba, fcc Ir, grey Sn and rhombohedral Sb.", "Our list of phases has no other structure of this formula, so none was compared.", "r²SCAN puts grey tin, the reference for Sn, about 0.1 eV per atom too far below white tin, the metal (against the real difference in Mehl et al., arXiv:2010.07168). So a metal's formation energy can be about 0.1 eV too high for each Sn atom, as our fit to measured intermetallics also finds, with a wide scatter. That changes its energy above the hull only where elemental Sn is a competing phase."], "values": {"formation_energy_eV_per_atom": -0.506, "energy_above_hull_meV_per_atom": 59, "cohesive_energy_eV_per_atom": 5.0, "band_gap_eV": 0.0, "states_at_fermi_level_per_eV_per_atom": 0.54, "unenhanced_sommerfeld_coefficient_mJ_per_K2_per_mol_of_atoms": 1.26, "density_g_per_cm3": 10.87, "volume_Å3_per_atom": 23.24, "magnetic_order": "none", "formation_energy_with_spin_orbit_eV_per_atom": -0.489, "band_gap_with_spin_orbit_eV": 0.0, "states_at_fermi_level_with_spin_orbit_per_eV_per_atom": 0.51, "dimensions_of_bonding": 3, "is_polar": false, "nearest_neighbours_Å": {"Ir–Sb": 2.67, "Ir–Sn": 2.67, "Ba–Ir": 3.53}, "neighbours": {"Ba": "8 Ir (4 at 3.53 and 4 at 3.57 Å), 6 Sn (4 at 3.53 and 2 at 3.58 Å) and 2 Sb at 3.58 Å [1 more Sn at 4.02 Å]", "Ir1 and Ir2": "4 Sn at 2.69 Å, 4 Ir at 3.28 Å and 4 Ba at 3.53 Å", "Ir3": "3 Sn (2 at 2.67 and 1 at 2.71 Å), 2 Sb at 2.67 Å and 4 Ba at 3.57 Å", "Sn1": "4 Ir at 2.67 Å, 4 Sb at 3.28 Å and 4 Ba at 3.58 Å", "Sn2": "5 Ir (4 at 2.69 and 1 at 2.71 Å) and 4 Ba at 3.53 Å [1 more Ba at 4.02 Å]", "Sb": "4 Ir at 2.67 Å, 4 Sn at 3.28 Å and 4 Ba at 3.58 Å"}, "lowest_mixture_of_other_formulas": [{"formula": "BaIr4Sn6", "space_group": "I-42m", "share_of_atoms": 0.354, "formation_energy_eV_per_atom": -0.419, "structure_is_from": "OQMD"}, {"formula": "Ba2Ir4Sn5", "space_group": "Cmcm", "share_of_atoms": 0.236, "formation_energy_eV_per_atom": -0.516, "structure_is_by_analogy": true}, {"formula": "Ba5Sb4", "space_group": "Cmce", "share_of_atoms": 0.225, "formation_energy_eV_per_atom": -1.313, "structure_is_from": "the Materials Project"}, {"formula": "Ir", "share_of_atoms": 0.186}], "energy_above_that_mixture_meV_per_atom": 59}, "structure": {"cell": {"a": 4.644, "c": 10.777}, "sites": [["Ba", "2g", 0, 0.5, 0.2467], ["Ir", "1a", 0, 0, 0], ["Ir", "1b", 0.5, 0.5, 0], ["Ir", "2g", 0, 0.5, 0.6229], ["Sn", "1c", 0.5, 0.5, 0.5], ["Sn", "2g", 0, 0.5, 0.8741], ["Sb", "1d", 0, 0, 0.5]], "relaxed_in": "r²SCAN", "before_relaxation": {"source": "a calculated one from the Alexandria database", "space_group": "P-4m2", "cell": {"a": 4.675, "c": 10.867}, "sites": [["Ba", "2g", 0, 0.5, 0.2477], ["Ir", "1a", 0, 0, 0], ["Ir", "1b", 0.5, 0.5, 0], ["Ir", "2g", 0, 0.5, 0.6228], ["Sn", "1c", 0.5, 0.5, 0.5], ["Sn", "2g", 0, 0.5, 0.8737], ["Sb", "1d", 0, 0, 0.5]]}}, "notes_on_the_results": {"notes": ["No lower state came from starting with parallel or opposed spins."]}, "run_times": {"relaxation_and_ground_state": ["The learned potential PET-MAD, first guess at the structure, which DFT may not use (10 atoms): 14 s on 4 vCPUs (AMD EPYC).", "Our DFT code, r²SCAN single point, 8 runs (10 atoms): from 14 s (144 k-points, light settings) to 40 s (144 k-points, spin-polarised, light settings) on 4 vCPUs (AMD EPYC), summing to 3.5 min.", "Our DFT code, r²SCAN single point, 3 runs (20 atoms, 72 k-points, spin-polarised, light settings): 18 to 35 s each on 16 vCPUs (AMD EPYC), summing to 72 s.", "Our DFT code, r²SCAN relaxation (10 atoms, 192 k-points, 6 steps): 17 s on 16 vCPUs (AMD EPYC).", "Our DFT code, r²SCAN single point with band energies (10 atoms, 196 k-points, bands at 111 k-points): 17 s on 16 vCPUs (Intel Xeon).", "Our DFT code, r²SCAN single point with density of states (10 atoms, 147 k-points, 1,176-point k-mesh for the density of states): 15 s on 16 vCPUs (AMD EPYC).", "Our DFT code, r²SCAN+SOC single point with density of states (10 atoms, 147 k-points, 1,176-point k-mesh for the density of states): 57 s on 16 vCPUs (AMD EPYC).", "Together these used 62 vCPU-minutes."]}}